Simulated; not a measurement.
{"formula": "Na3Cu2O4", "space_group": "P2_1/c", "property": "orbital make-up of the electronic states", "method": {"name": "r²SCAN, with Löwdin's projections of the states", "program": "our DFT code", "known_error": "In our tests on 61 crystals, our DFT code and VASP agreed within 0.05 eV on a centre and 1 point on a share nine times in ten, but another choice of orbitals often changes a share by 10 to 60% of itself, and typically moves a centre by 0.1 eV, or by 0.3 for an early metal's d and 0.7 for a metal's p."}, "notes": ["Our DFT code projects the states on free atoms' orbitals, made orthogonal by Löwdin's method, and our own script averages over energy, so counts and shares are approximate.", "A shell's centre is the mean energy of the middle 80% of its filled states, over all its element's atoms, and its marks are the means around their 10% and 90% points. Its count includes its share of the bonds, so a formally empty shell has one too.", "What a shell has below the lowest energy that is counted, as in the 2s bands of N, O and F, is left out, so its count can be short.", "Energies are from the valence-band top, and states are counted down to −12 eV. A shell may have gaps between its marks, so its centre is a mean and needn't be a level. Weight in a distant band can pull a mark far out, and the centre too.", "The shares of the highest filled and the lowest empty state are means over any states that are degenerate with them. Those within 0.3 eV can differ, since a flatter band nearby can outweigh that state.", "The rest of the states lies in shells that aren't named, such as most elements' outer s, or in no orbital, as between the atoms. Most metals' empty p shells aren't projected on, so their neighbours' counts and shares take in part of that weight.", "The remaining notes are on the crystal's structure and ground state.", "r²SCAN can choose the wrong magnetic order, or give one to a crystal that really has none."], "caution": "The crystal's structure or ground state is in some doubt; see the notes after the results.", "structure": {"cell": {"a": 5.641, "b": 11.023, "c": 8.227, "beta": 112.77}, "sites": [["Na", "4e", 0.1031, 0.0811, 0.3785], ["Na", "4e", 0.1082, 0.698, 0.8764], ["Na", "4e", 0.134, 0.1097, 0.9533], ["Cu", "4e", 0.4653, 0.5799, 0.2243], ["Cu", "4e", 0.4976, 0.6685, 0.736], ["O", "4e", 0.2381, 0.0567, 0.6945], ["O", "4e", 0.2368, 0.7182, 0.1706], ["O", "4e", 0.274, 0.5438, 0.7122], ["O", "4e", 0.2821, 0.206, 0.2342]], "relaxed_in": "r²SCAN", "starting_structure": "a calculated one from the Materials Project"}, "values": {"filled_shells": {"Cu 3d": {"electrons_per_atom": 9.1, "centre_eV": -3.34, "lower_mark_eV": -5.7, "upper_mark_eV": -1.4}, "O 2p": {"electrons_per_atom": 5.2, "centre_eV": -3.32, "lower_mark_eV": -5.7, "upper_mark_eV": -1.3}}, "shares_within_0.3_eV_of_the_valence_band_top_percent": {"O 2p": 58, "Cu 3d": 37, "the rest": 5}, "shares_within_0.3_eV_of_the_conduction_band_bottom_percent": {"O 2p": 50, "Cu 3d": 40, "the rest": 10}, "shares_of_the_highest_filled_state_percent": {"O 2p": 62, "Cu 3d": 34, "the rest": 4}, "shares_of_the_lowest_empty_state_percent": {"O 2p": 45, "Cu 3d": 41, "the rest": 13}}, "ground_state": {"method": "r²SCAN", "program": "our DFT code", "energy_above_hull_meV_per_atom": 0, "magnetic_order": "antiferromagnetic"}, "notes_on_the_results": {"notes": ["The remaining notes are on the crystal's structure and ground state.", "Against the structure on which the magnetic orders were first compared, the lowest one's relaxation shifts atoms by up to 0.06 Å.", "Without a U, the gap in r²SCAN of a compound with moments on an open d shell can be several times too narrow."]}, "run_times": {"this_property": ["Our DFT code, r²SCAN single point with density of states (72 atoms, 36 k-points, 240-point k-mesh for the density of states, spin-polarised): 16 min on 16 vCPUs (AMD EPYC)."]}}